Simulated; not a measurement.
{"what": "the Si 2p and N 1s XPS lines at a defect", "defect": "a vacancy of N", "place": "5.3 Å into the amorphous Si₃N₄ from interface 2, the N face, (000-1), of Al₀.₂₅Ga₀.₇₅N under Si₃N₄", "stack": "Si₃N₄ on the polar faces of Al₀.₂₅Ga₀.₇₅N", "series": ["XPS lines: the N vacancy in a stack of Si₃N₄ on the polar faces of Al₀.₂₅Ga₀.₇₅N, by its depth at interface 2, the N face, (000-1), of Al₀.₂₅Ga₀.₇₅N under Si₃N₄"], "model": "The clean cell has 292 atoms and is 11.5 × 11.5 Å in the plane. It repeats 12 Å of Al₀.₂₅Ga₀.₇₅N and 11 Å of amorphous Si₃N₄, with no vacuum. In the plane the Al₀.₂₅Ga₀.₇₅N has r²SCAN's lattice constant of GaN (a = 3.184 Å). About a quarter of each plane's cations are Al, at random, but its band edges are an ordered alloy's. The film is one small network of about 3.0 g/cm³, which stands in for the glass. 10% of its atoms are H, which its band edges and permittivity leave out. Interface 1 has ten Ga–N and three Al–N bonds to the film. Interface 2 has seven N–Si bonds to the film, with three threefold N atoms left unbonded to it. Both faces' bonding was chosen by counting electrons, to fill every bond and to offset the crystal's polarisation. In r²SCAN the highest filled level, which lies mostly on N in the film, is 0.5 eV over the channel's valence edge. The cell has one twofold N atom, five fourfold N atoms and one fivefold Si atom. The cell has the bonds of a model of Si₃N₄ on the polar faces of GaN. That is one of 48 networks that were annealed by switching bonds under a model of springs, with 21 H atoms on chosen sorts of site. The learned potential PET-MAD relaxed the lowest, and r²SCAN chose among eight for a low energy, a clean gap, a small field in the channel and a usual density. The cell was aged until 47 anneals and pushes with PET-MAD proposed nothing that r²SCAN put 0.01 eV lower. r²SCAN then relaxed its atoms and its period. A real interface has many local structures, and this is only one.", "method": "XPS binding energies by ΔSCF in VASP 6.6.1, with plane waves to 420 eV and PAW potentials, in the screened hybrid HSE06, the meta-GGA r²SCAN and the GGA PBEsol, each self-consistent. A binding energy is the total energy with one core electron taken from one atom, less the ground state's, with the atoms held. The valence electrons relax about the hole. The hole is spherical and has no spin, and the other core electrons are frozen, so there are no multiplets, spin–orbit splittings, satellites or widths. The structures were relaxed beforehand in our DFT code's HSE06. The runs have the one k-point (¼, ¼, ¼). The electron leaves the cell, and the hole's periodic images are removed by this study's own solution of Komsa and Pasquarello's model, with the layers' calculated optical permittivities. That leaves a lone hole at its nearest interface, with the thick layer on each side going on for ever, and with any layer of under 8.5 Å between them as it is. No layer has free carriers. The defect has the lowest form that a search found near its site, from starts that were built by rule or proposed by learned potentials. It's named as it was built, and its bonds show what it became. Only a few of the added and near atoms have a hole. Most near ones were picked for a bond to an added atom or for the largest change of their potential in our DFT code, so they aren't typical. Each charge has the spin that a search for lower electronic states found in our DFT code, and keeps it with the hole. Of the charges that stayed at the defect, those given are up to three that HSE06 has lowest as the Fermi level crosses the gap of Al₀.₂₅Ga₀.₇₅N, with the one at its top, and the neutral one of a bare O vacancy. None under −4 was tried, and those over +4 only for some impurities and added protons. The defect's own images are removed by that model too, with static permittivities, and its cell is lined up with the clean stack at the far atoms. The PAW files are Al_GW, Ga_d, H, N and Si_GW. VASP's warning from BRMIX comes once, as a charged cell's run starts from neutral atoms' densities, and is harmless there. Where mixing didn't settle, a run went on by direct minimisation, and any error from FEXCP is that first try's.", "known_errors": "Against measurements, this study's HSE06 values (r²SCAN's at metals) were off on average by 0.32 eV (28.4%) in 55 shifts of atoms at interfaces or defects (with the right sign in 50 of the 51 of 0.3 eV or more), 0.33 eV (12.1%) in 16 shifts between layers (with the right sign in 16 of the 16 of 0.3 eV or more) and 0.42 eV (42% of a typical shift of 1 eV) in 38 lines counted from another element's or from a metal's Fermi level. Our marks are 25% with nine right signs in ten for each of the first two groups, and 0.5 eV for the third. By those, the first misses. Without GeO₂'s values, whose miss led us to change Ge's PAW file, the first group was 0.29 eV (26.6%) off, and the first misses. 49 more measured values have no calculated one. A measured peak's assignment to a bonding is itself often inferred, and some were measured on another shell, as Ga's and Ge's 3d. Of the shifts in the first two groups, Si's 36 were 0.20 eV (10.8%) off. As a test of the frozen core, HSE06's shifts between gas molecules were set against all-electron ΔSCF in PySCF: Si 2p was, on average over 5 shifts, 0.26 eV (12%) too large; N 1s was, on average over 5 shifts, 0.07 eV (2%) off. In r²SCAN, a cell of twice the area moved six shifts in three clean stacks by up to 0.04 eV (4% of a shift of 1 eV), and a 4 × 4 mesh of k-points by up to 0.01. A shift between two layers includes this model's interface dipole. Its error can only be judged from the band offsets, which have the functional's own error too. In our DFT code's HSE06 its barrier for holes from Al₀.₂₅Ga₀.₇₅N into amorphous Si₃N₄, at its (0001) face, is 0.83 eV (19% of the latter layer's calculated gap) under one laboratory's measurement. Over this study's defects the size checks average 0.02, 0.03 and 0.07 eV at charges 0, ±1 and ±2 (about 9, 3 and 6% of the initial-state changes), though far-reaching forms have none. At ±3 and ±4, where few have one, the correction for the defect's images averages 0.4 eV (25%). No higher charge has one, so those are the least sure. ", "notes": ["With the defect in charge +3, Si206 lies 2.0 Å from its own site in the clean stack; 8 bonds beyond the defect's own atoms have formed or broken, so the changes include a rearrangement of the stack.", "With the defect in charge +1, 7 bonds beyond the defect's own atoms have formed or broken, so the changes include a rearrangement of the stack."], "conventions": "A shift is positive where the binding energy is higher, and counts from a layer's mean line in the clean stack: Si 2p from that of the amorphous Si₃N₄ and N 1s from that of the Al₀.₂₅Ga₀.₇₅N. A mean line is that of the layer's regular inner atoms, with their mean initial state and the mean screening of up to three of them. A shift's initial-state part is that of the core's Kohn–Sham level in the ground state, and its final-state part is the rest, which comes from how the hole is screened. Each binding energy is calculated as a difference from the same line in a gas, and put on an absolute scale by the measured Si 2p at 107.3 eV in SiH₄ (as given in Ozaki, arXiv:1607.05544, 2016) and N 1s at 405.56 eV in NH₃ (as given in Huang, J. Chem. Theory Comput., 20, 7990, 2024). A shift uses no measured value. The valence edge of Al₀.₂₅Ga₀.₇₅N is its bulk's, at the layer's middle in the clean stack, in each functional's own bands, and a crystal's includes spin–orbit coupling. Its distance from this cell's last filled level is our DFT code's, with r²SCAN's for PBEsol. A measurement from the Fermi level is higher by that level's height over the edge. An IAO charge is an atom's charge in our DFT code's intrinsic atomic orbitals, in HSE06, without the hole. Atoms keep their numbers in the clean stack. A depth counts from the plane that divides two layers, which an interface's own atoms can lie on either side of. Interface 1 is the metal face, (0001), of Al₀.₂₅Ga₀.₇₅N under Si₃N₄. Interface 2 is the N face, (000-1), of Al₀.₂₅Ga₀.₇₅N under Si₃N₄. Added atoms follow the last. A change is an atom's binding energy with the defect, less its own in the clean stack. Places in Å count from the defect's centre, with z across the layers. In the model of the images the defect is three Gaussian charges of either sign, at that centre and 4 Å above and below it, which add up to its own and are fitted to the far atoms' levels. A size check is what a cell of twice the area, relaxed again, would add to a line's initial-state part, going by the potential at that atom in our DFT code's HSE06. The values don't include it.", "mean_lines_of_the_clean_stack": [{"line": "N 1s", "layer": "Al₀.₂₅Ga₀.₇₅N", "inner_atoms": 45, "of_which_a_hole_counts_in_the_mean": 1, "shift_eV": "the zero", "N 1s binding energy from the valence edge of Al₀.₂₅Ga₀.₇₅N, eV": {"HSE06": 395.01, "r²SCAN": 395.48, "PBEsol": 395.91}, "standard_deviation_of_their_initial_state_shifts_in_PBEsol_eV": 0.23, "slope_of_the_layer's_initial_state_shifts_along_z_in_PBEsol_eV_per_nm": -0.14, "part of the line that is screening by the other layers, in the continuum model, eV": 0.01}, {"line": "Si 2p", "layer": "amorphous Si₃N₄", "inner_atoms": 28, "of_which_a_hole_counts_in_the_mean": 3, "shift_eV": "the zero", "Si 2p binding energy from the valence edge of Al₀.₂₅Ga₀.₇₅N, eV": {"HSE06": 99.85, "r²SCAN": 100.35, "PBEsol": 100.45}, "standard_deviation_of_their_initial_state_shifts_in_PBEsol_eV": 0.46, "slope_of_the_layer's_initial_state_shifts_along_z_in_PBEsol_eV_per_nm": 0.28, "part of the line that is screening by the other layers, in the continuum model, eV": -0.02}, {"line": "N 1s", "layer": "amorphous Si₃N₄", "inner_atoms": 38, "of_which_a_hole_counts_in_the_mean": 3, "shift_eV": {"HSE06": 0.16, "r²SCAN": 0.19, "PBEsol": 0.14}, "N 1s binding energy from the valence edge of Al₀.₂₅Ga₀.₇₅N, eV": {"HSE06": 395.16, "r²SCAN": 395.67, "PBEsol": 396.05}, "standard_deviation_of_their_initial_state_shifts_in_PBEsol_eV": 0.32, "slope_of_the_layer's_initial_state_shifts_along_z_in_PBEsol_eV_per_nm": 0.28, "part of the line that is screening by the other layers, in the continuum model, eV": -0.02}], "the_same_atoms_in_the_clean_stack": [{"atom": "Si206", "place": "4.7 Å into the amorphous Si₃N₄ from interface 1", "bonds_angstrom": {"N286": 1.712, "N245": 1.75, "N275": 1.773, "N264": 1.84}, "iao_charge": 1.46, "Si 2p shift, eV": {"HSE06": 0.22, "r²SCAN": 0.21, "PBEsol": 0.2}, "parts_of_PBEsol's_shift_eV": {"initial_state": 0.23, "final_state": -0.03}}, {"atom": "N269", "place": "3.7 Å into the amorphous Si₃N₄ from interface 1", "bonds_angstrom": {"Si213": 1.735, "Si218": 1.77, "Si205": 1.846}, "bond_angles_degrees": [82, 127, 130], "iao_charge": -1.09, "N 1s shift, eV": {"HSE06": -0.08, "r²SCAN": -0.06, "PBEsol": -0.09}, "parts_of_PBEsol's_shift_eV": {"initial_state": -0.54, "final_state": 0.45}}, {"atom": "Si233", "place": "4.6 Å into the amorphous Si₃N₄ from interface 2", "bonds_angstrom": {"N260": 1.712, "N245": 1.722, "N279": 1.727, "N287": 1.737}, "iao_charge": 1.45, "Si 2p shift, eV": {"HSE06": -0.27, "r²SCAN": -0.26, "PBEsol": -0.23}, "parts_of_PBEsol's_shift_eV": {"initial_state": -0.23, "final_state": 0.0}}], "with_the_defect": [{"charge": "+3", "net_spin_moment_mu_B": 0, "Fermi levels at which our DFT code's HSE06 has it lowest of the charges that stayed at the defect, in eV over the valence edge of Al₀.₂₅Ga₀.₇₅N where that layer comes nearest, in a gap of 3.72 eV": [0.0, 2.0], "place": "5.3 Å into the amorphous Si₃N₄ from interface 2", "new_bonds_angstrom": {"N7–Si196": 1.91, "N175–Si190": 1.76, "Si194–N264": 2.11, "Si206–N269": 1.78, "Si206–N276": 1.86, "Si210–N258": 1.69, "Si224–N256": 1.74, "Si224–N271": 1.69, "Si233–N257": 1.88}, "broken_bonds_angstrom": {"N175–Si224": 3.15, "Si190–N258": 3.37, "Si196–N256": 3.69, "Si206–N264": 4.34, "Si210–N257": 3.21, "Si222–N271": 2.91}, "atoms_with_a_hole": [{"atom": "Si206", "which": "3.1 Å from the defect's centre", "place": "3.2 Å into the amorphous Si₃N₄ from interface 1", "bonds_angstrom": {"N286": 1.657, "N275": 1.716, "N269": 1.78, "N276": 1.863}, "iao_charge": 1.5, "Si 2p shift, eV": {"HSE06": 1.62, "r²SCAN": 1.59, "PBEsol": 1.5}, "parts_of_PBEsol's_shift_eV": {"initial_state": 1.55, "final_state": -0.05}, "change_eV": {"HSE06": 1.4, "r²SCAN": 1.38, "PBEsol": 1.31}, "parts_of_PBEsol's_change_eV": {"initial_state": 1.32, "final_state": -0.01}}, {"atom": "N269", "which": "3.5 Å from the defect's centre", "place": "3.5 Å into the amorphous Si₃N₄ from interface 1", "bonds_angstrom": {"Si206": 1.78, "Si213": 1.858, "Si218": 1.882, "Si205": 1.948}, "iao_charge": -1.02, "N 1s shift, eV": {"HSE06": 2.59, "r²SCAN": 2.57, "PBEsol": 2.42}, "parts_of_PBEsol's_shift_eV": {"final_state": 0.41}, "change_eV": {"HSE06": 2.67, "r²SCAN": 2.63, "PBEsol": 2.5}, "parts_of_PBEsol's_change_eV": {"initial_state": 2.55, "final_state": -0.05}}, {"atom": "Si233", "which": "2.4 Å from the defect's centre", "place": "4.4 Å into the amorphous Si₃N₄ from interface 2", "bonds_angstrom": {"N279": 1.684, "N287": 1.742, "N260": 1.781, "N257": 1.877}, "iao_charge": 1.45, "Si 2p shift, eV": {"HSE06": 1.01, "r²SCAN": 0.98, "PBEsol": 0.95}, "parts_of_PBEsol's_shift_eV": {"initial_state": 0.97, "final_state": -0.02}, "change_eV": {"HSE06": 1.28, "r²SCAN": 1.24, "PBEsol": 1.18}, "parts_of_PBEsol's_change_eV": {"initial_state": 1.2, "final_state": -0.02}}], "near_atoms_angstrom": {"N279": [-0.66, -1.75, 1.09], "Si233": [-2.09, -0.88, 0.91], "Si190": [0.52, -1.0, 2.34], "N265": [1.54, 2.1, 0.5], "N255": [-1.67, 2.04, -0.67], "N288": [2.12, -0.5, 1.79], "N260": [-2.19, 0.72, 1.67], "N287": [-2.76, -0.43, -0.64], "Si225": [-2.21, 0.77, -1.72], "N275": [-0.84, 0.34, -2.76], "Si206": [0.84, 0.01, -2.94], "H176": [-0.36, 1.28, 2.8], "Si207": [-1.95, 2.28, 1.01], "N175": [-0.02, 0.42, 3.22], "N286": [1.44, -1.48, -2.52], "Si224": [2.58, 1.22, 1.64], "Si205": [1.87, 2.53, -1.11], "N269": [2.05, 1.26, -2.58]}, "PBEsol's initial-state changes of the near atoms' lines, with no hole, eV": {"N279 1s": 1.53, "Si233 2p": 1.2, "Si190 2p": 0.48, "N265 1s": 0.55, "N255 1s": 0.71, "N288 1s": 0.82, "N260 1s": 0.96, "N287 1s": 0.9, "Si225 2p": 0.92, "N275 1s": 1.19, "Si206 2p": 1.32, "Si207 2p": 0.88, "N175 1s": 0.05, "N286 1s": 1.17, "Si224 2p": 0.45, "Si205 2p": 0.62}}, {"charge": "+1", "net_spin_moment_mu_B": 0, "place": "5.3 Å into the amorphous Si₃N₄ from interface 2", "new_bonds_angstrom": {"N7–Si196": 1.92, "N175–Si190": 1.77, "Si210–N258": 1.72, "Si224–N256": 1.74, "Si224–N271": 1.72}, "broken_bonds_angstrom": {"N175–Si224": 3.26, "Si190–N258": 3.5, "Si196–N256": 3.62, "Si210–N257": 3.04, "Si222–N271": 2.84}, "atoms_with_a_hole": [{"atom": "Si206", "which": "1.8 Å from the defect's centre", "place": "4.6 Å into the amorphous Si₃N₄ from interface 1", "bonds_angstrom": {"N286": 1.741, "N275": 1.756, "N264": 1.821, "Si233": 2.437}, "iao_charge": 1.05, "Si 2p shift, eV": {"HSE06": -0.69, "r²SCAN": -0.73, "PBEsol": -0.63}, "parts_of_PBEsol's_shift_eV": {"initial_state": -0.21, "final_state": -0.42}, "change_eV": {"HSE06": -0.9, "r²SCAN": -0.94, "PBEsol": -0.83}, "parts_of_PBEsol's_change_eV": {"initial_state": -0.44, "final_state": -0.39}}, {"atom": "N269", "which": "3.6 Å from the defect's centre", "place": "3.6 Å into the amorphous Si₃N₄ from interface 1", "bonds_angstrom": {"Si213": 1.736, "Si218": 1.756, "Si205": 1.792}, "bond_angles_degrees": [82, 125, 132], "iao_charge": -1.1, "N 1s shift, eV": {"HSE06": 0.05, "r²SCAN": 0.08, "PBEsol": 0.05}, "parts_of_PBEsol's_shift_eV": {"initial_state": -0.49, "final_state": 0.54}, "change_eV": {"HSE06": 0.13, "r²SCAN": 0.14, "PBEsol": 0.13}, "parts_of_PBEsol's_change_eV": {"initial_state": 0.05, "final_state": 0.08}}, {"atom": "Si233", "which": "1.4 Å from the defect's centre", "place": "4.8 Å into the amorphous Si₃N₄ from interface 2", "bonds_angstrom": {"N279": 1.727, "N287": 1.745, "N260": 1.78, "Si206": 2.437}, "iao_charge": 1.13, "Si 2p shift, eV": {"HSE06": -0.57, "r²SCAN": -0.62, "PBEsol": -0.52}, "parts_of_PBEsol's_shift_eV": {"initial_state": -0.12, "final_state": -0.4}, "change_eV": {"HSE06": -0.3, "r²SCAN": -0.36, "PBEsol": -0.29}, "parts_of_PBEsol's_change_eV": {"initial_state": 0.11, "final_state": -0.4}}], "near_atoms_angstrom": {"Si233": [-1.31, -0.28, 0.5], "Si206": [-0.11, -0.93, -1.52], "N279": [-0.64, -1.57, 1.43], "N265": [1.61, 2.13, 0.49], "N260": [-2.0, 0.91, 1.63], "Si190": [0.61, -0.89, 2.52], "N287": [-2.69, -0.4, -0.57], "N255": [-1.73, 2.09, -0.72], "N275": [-1.01, 0.05, -2.66], "N264": [-0.74, -2.57, -1.02], "N288": [2.18, -0.4, 1.88], "Si225": [-2.3, 0.77, -1.75], "N286": [1.33, -1.43, -2.35], "H176": [-0.34, 1.36, 2.94], "Si207": [-1.93, 2.47, 0.97], "Si210": [-0.87, -3.13, 0.6], "Si205": [1.94, 2.45, -1.18], "Si224": [2.67, 1.31, 1.64], "N269": [2.23, 1.32, -2.54]}, "PBEsol's initial-state changes of the near atoms' lines, with no hole, eV": {"Si233 2p": 0.11, "Si206 2p": -0.44, "N279 1s": 0.29, "N265 1s": -0.22, "N260 1s": 0.3, "Si190 2p": -0.31, "N287 1s": -0.02, "N255 1s": 0.29, "N275 1s": -0.03, "N264 1s": -0.02, "N288 1s": 0.18, "Si225 2p": -0.02, "N286 1s": 0.05, "Si207 2p": 0.21, "Si210 2p": -0.37, "Si205 2p": -0.4, "Si224 2p": -0.18}}, {"charge": "−1", "net_spin_moment_mu_B": 0, "place": "5.3 Å into the amorphous Si₃N₄ from interface 2", "new_bonds_angstrom": {"Si224–Si233": 2.28}, "atoms_with_a_hole": [{"atom": "Si206", "which": "1.8 Å from the defect's centre", "place": "4.7 Å into the amorphous Si₃N₄ from interface 1", "bonds_angstrom": {"N286": 1.758, "N275": 1.815, "N264": 1.86, "Si233": 2.475}, "iao_charge": 0.86, "Si 2p shift, eV": {"HSE06": -1.91, "r²SCAN": -1.91, "PBEsol": -1.73}, "parts_of_PBEsol's_shift_eV": {"initial_state": -1.32, "final_state": -0.41}, "change_eV": {"HSE06": -2.12, "r²SCAN": -2.12, "PBEsol": -1.93}, "parts_of_PBEsol's_change_eV": {"initial_state": -1.55, "final_state": -0.38}, "size_check_eV": 0.0}, {"atom": "N269", "which": "3.5 Å from the defect's centre", "place": "3.7 Å into the amorphous Si₃N₄ from interface 1", "bonds_angstrom": {"Si213": 1.733, "Si218": 1.764, "Si205": 1.876}, "bond_angles_degrees": [81, 129, 130], "iao_charge": -1.09, "N 1s shift, eV": {"HSE06": -0.46, "r²SCAN": -0.44, "PBEsol": -0.45}, "parts_of_PBEsol's_shift_eV": {"initial_state": -0.85, "final_state": 0.4}, "change_eV": {"HSE06": -0.38, "r²SCAN": -0.38, "PBEsol": -0.36}, "parts_of_PBEsol's_change_eV": {"initial_state": -0.32, "final_state": -0.04}, "size_check_eV": 0.01}, {"atom": "Si233", "which": "1.3 Å from the defect's centre", "place": "4.7 Å into the amorphous Si₃N₄ from interface 2", "bonds_angstrom": {"N279": 1.752, "N287": 1.843, "N260": 1.849, "Si224": 2.28, "Si206": 2.475}, "iao_charge": 0.9, "Si 2p shift, eV": {"HSE06": -1.93, "r²SCAN": -1.97, "PBEsol": -1.79}, "parts_of_PBEsol's_shift_eV": {"initial_state": -1.36, "final_state": -0.43}, "change_eV": {"HSE06": -1.66, "r²SCAN": -1.71, "PBEsol": -1.56}, "parts_of_PBEsol's_change_eV": {"initial_state": -1.13, "final_state": -0.43}, "size_check_eV": -0.01}], "near_atoms_angstrom": {"Si233": [-1.12, -0.1, 0.67], "Si206": [-0.17, -1.03, -1.42], "Si224": [0.81, 0.63, 1.64], "N279": [-1.03, -1.69, 1.4], "N287": [-2.55, -0.28, -0.48], "N288": [1.88, -0.78, 1.7], "N265": [1.49, 2.1, 0.77], "N255": [-1.64, 2.12, -0.62], "N275": [-1.01, 0.03, -2.64], "Si190": [0.55, -2.03, 2.03], "Si225": [-2.23, 0.83, -1.71], "N260": [-2.13, 1.02, 1.74], "N264": [-1.03, -2.63, -1.01], "N286": [1.3, -1.51, -2.24], "Si205": [1.92, 2.39, -0.95], "Si207": [-1.93, 2.54, 1.08], "Si234": [2.77, -1.33, -1.4], "N269": [2.21, 1.29, -2.44]}, "PBEsol's initial-state changes of the near atoms' lines, with no hole, eV": {"Si233 2p": -1.13, "Si206 2p": -1.55, "Si224 2p": -1.21, "N279 1s": -0.68, "N287 1s": -0.74, "N288 1s": -0.23, "N265 1s": -0.35, "N255 1s": -0.21, "N275 1s": -0.65, "Si190 2p": -0.72, "Si225 2p": -0.53, "N260 1s": -0.96, "N264 1s": -0.71, "N286 1s": -0.59, "Si205 2p": -0.27, "Si207 2p": -0.59, "Si234 2p": -0.36}}], "agreement_of_the_functionals_on_the_changes": {"margin": 0.1, "all methods": {"on_each_atom's_sign": {"agree": 9, "disagree": 0}, "on_each_pair's_order": {"agree": 35, "disagree": 0, "too_close_to_tell": 1}}, "r²SCAN against HSE06": {"on_each_atom's_sign": {"agree": 9, "disagree": 0}, "on_each_pair's_order": {"agree": 35, "disagree": 0, "too_close_to_tell": 1}, "mean_difference": -0.0267, "mean_absolute_difference_as_percent_of_the_mean_size": 2.4, "mean_absolute_difference_in_changes_between_atoms_as_percent_of_their_mean_size": 1.6}, "PBEsol against HSE06": {"on_each_atom's_sign": {"agree": 9, "disagree": 0}, "on_each_pair's_order": {"agree": 35, "disagree": 0, "too_close_to_tell": 1}, "mean_difference": 0.00333, "mean_absolute_difference_as_percent_of_the_mean_size": 6.9, "mean_absolute_difference_in_changes_between_atoms_as_percent_of_their_mean_size": 7.2}}, "median minutes for one hole on 32 CPUs, with each functional starting from the last one's orbitals": {"PBEsol": 5.2, "r²SCAN": 5.6, "HSE06": 41.3}, "run_times": ["single points of the ground state in VASP, in PBEsol, then r²SCAN, then HSE06, 4 runs (291 to 292 atoms): 3,523 to 4,592 s each on 32 vCPUs (AMD EPYC).", "single points with a core hole in VASP, in PBEsol, then r²SCAN, then HSE06, 19 runs (291 to 292 atoms): 2,220 to 7,805 s each on 32 vCPUs (AMD EPYC, Intel Xeon).", "single points with a core hole in VASP, in PBEsol, then r²SCAN (291 atoms): 645 s on 32 vCPUs (Intel Xeon)."]}